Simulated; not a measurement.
{"formula": "Rb2Zn3S4", "space_group": "Ibam", "property": "surface energy and band edges", "of": {"face": "(0 1 1)", "termination": "ZnS, with Rb at 0.85 Å beneath it as cut"}, "method": {"name": "r²SCAN on a slab, with HSE06 for the band edges that are marked so", "program": "dft", "known_error": "In our tests on ten faces, ionisation energies were on average 0.4 eV off in HSE06 and 0.8 in r²SCAN, and up to 1.1 and 1.7 too low (MgO), and seven faces' affinities 0.3 and 0.4 eV off on average, and up to 0.9 and 1.2; the surface energy is untested."}, "notes": ["The cut breaks 15.9 Rb–S (3.42 to 3.59 Å) and 7.9 Zn–S (2.43 Å) bonds per nm², for the two new faces together.", "The slab is bare and stoichiometric. A learned potential (PET-OMat) chose its cut and starting positions, from which r²SCAN relaxed it, with its middle held. A reconstruction may have been missed.", "The remaining notes are on the crystal's structure and ground state.", "The gap in r²SCAN is typically 20 to 30% too narrow, by our tests."], "caution": "Some of these results are doubtful; see the notes after them.", "structure": {"cell": {"a": 5.747, "b": 11.108, "c": 13.54}, "sites": [["Rb", "8j", 0.2337, 0.379, 0], ["Zn", "4a", 0, 0, 0.25], ["Zn", "8g", 0, 0.2754, 0.25], ["S", "16k", 0.2218, 0.1326, 0.1517]], "relaxed_in": "r²SCAN", "starting_structure": "a calculated one from the Materials Project", "slab": {"atoms": 54, "thickness_A": 25.8, "surface_cell": {"a": 5.75, "b": 9.22, "gamma": 71.8}}}, "values": {"surface_energy_J_per_m2": 0.42, "ionisation_energy_eV": 5.55, "electron_affinity_eV": 2.26, "ionisation_energy_hse06_eV": 6.0, "electron_affinity_hse06_eV": 2.17, "gap_at_face_eV": 3.29, "tensile_surface_stress_averaged_over_directions_N_per_m": 0.2, "outer_atoms_move_out_from_slab_middle_A": {"Zn": -0.96, "S": 0.01}}, "ground_state": {"method": "r²SCAN", "program": "dft", "energy_above_hull_meV_per_atom": 0, "magnetic_order": "none"}, "notes_on_the_results": {"notes": ["Relaxing moves Zn atoms by up to 1.4 Å, so the values are of a face that has rearranged, and may no longer end as it was cut."]}, "run_times": {"this_property": ["The learned potential PET-OMat, first guess at the structure, which DFT may not use (18 atoms): 11 s on 4 vCPUs (AMD EPYC).", "The learned potential PET-OMat, screening and relaxations of candidate slabs, 3 runs (at most 128 atoms): from 63 s (1 face) to 7.2 min (16 faces) on 16 vCPUs (AMD EPYC), summing to 10 min.", "r²SCAN relaxation in a fixed cell, 6 runs (6 k-points, cell with vacuum): from 18 s (36 atoms, 4 steps) to 36 s (54 atoms, 9 steps) on 16 vCPUs (AMD EPYC), summing to 2.4 min.", "r²SCAN single point, 6 runs (cell with vacuum): from 10 s (36 atoms, 6 k-points) to 29 s (54 atoms, 12 k-points) on 16 vCPUs (AMD EPYC), summing to 2.1 min.", "r²SCAN single point, 6 runs: from 13 s (18 atoms, 32 k-points) to 44 s (36 atoms, 8 k-points, cell with vacuum) on 4 vCPUs (AMD EPYC), summing to 2.4 min.", "r²SCAN single point with band energies, 3 runs (54 atoms, cell with vacuum): from 47 s (8 k-points, bands at 18 k-points) to 62 s (12 k-points, bands at 22 k-points) on 16 vCPUs, summing to 2.9 min.", "r²SCAN single point with band energies (18 atoms, 24 k-points, bands at 1 k-point): 11 s on 4 vCPUs (AMD EPYC).", "HSE06 single point with band energies (18 atoms, 24 k-points, bands at 1 k-point): 21 s on 16 vCPUs (AMD EPYC).", "HSE06 single point, 3 runs (36 atoms, cell with vacuum): from 40 s (3 k-points) to 69 s (6 k-points) on 16 vCPUs (AMD EPYC), summing to 2.9 min.", "Together these used 5.7 vCPU-hours.", "These runs were for 3 cuts of its faces together."]}}